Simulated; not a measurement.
{"film": "Rh", "face": "Rh(100)", "precursor": "Rh(C2H4)2(acac)", "co_reactants": ["O2"], "abbreviations": {"Hacac": "acetylacetone (enol), C5H8O2", "acac": "acetylacetonate, C5H7O2"}, "about": "A calculated cycle of thermal atomic layer deposition (ALD), in growth on one face of the film itself, so it says nothing of nucleation on another material. Its values are calculated, and use a measurement only where they say so. The precursor and the process may never have been tried, and volatility wasn't calculated. * marks an adsorbed species, (g) a gas and (s) a solid. Formulas show which atoms are joined, and no multiple bonds.", "caveat": "In rev-vdW-DF2's tests of this slab with Cl, CO and an adatom, a finer k-mesh than the energies' moved an energy of adsorption by up to 0.01 eV (0.6%), a wider cell (where the site was the same) by 0.007 eV (0.4%), and more held layers by 0.02 eV (1.1%), where the percentages are of those energies' mean size.", "series": ["Thermal ALD on Rh(100) with O2, in which the metal's precursor changes", "Thermal ALD on Rh(100) from Rh(C2H4)2(acac), in which the co-reactant changes", "Thermal ALD from Rh(C2H4)2(acac) and O2, in which the film or its face changes"], "conditions": "Rh(C2H4)2(acac) at 10 Pa for 2 s, then O2 at 100 Pa for 10 s, each followed by 5 s in vacuum.", "method": {"slab": "The slab was cut from the crystal at rev-vdW-DF2's lattice (a = 3.811 Å), and is 7.6 Å thick, with its lowest 60% of atoms held. In rev-vdW-DF2 its surface energy is 14% above that of the lowest face that was tried, (111).", "dft": "Plane-wave PAW DFT in our DFT code. Each adsorbed fragment and each step was calculated alone on a slab about 11 to 14 Å wide. Learned potentials proposed poses and paths, and rev-vdW-DF2 gave the structures and the adsorbates' harmonic vibrations. r²SCAN+rVV10, optB88-vdW and RPBE are single points on those. optB88-vdW is close kin to rev-vdW-DF2, so their agreement shows little. RPBE has no dispersion, and can leave a molecule unbound on those structures, which acts as a false barrier to its landing, so its kinetics means little for bulky precursors.", "network": "The steps were listed by rule: the loss of each ligand, the scissions of small fragments, chosen transfers of H and of ligands, and the ways to volatile products. A step outside that list may be faster. A metal complex or silane that any of our cycles doses is taken only in the pose in which it lands, even where a step makes it on the face. Some have a form that is lower by 0.2 to about 2 eV, so such a step can be far too slow. A larger ligand breaks down only by the one or two routes that a rough search with the learned potential PET-MAD found easiest, and takes H in one order. That choice matters: for one Ru precursor, adding other cycles' carbon fragments cut the growth 7 to 600 times, and the precursor's own deposition thousands of times.", "rates": "Harmonic transition-state theory, on the adsorbates' own modes less a saddle's lowest, with those under 50 cm⁻¹ raised to that, and ideal gases with their full entropy. There's no tunnelling, and equivalent paths count once. Diffusion and a molecule's landing in its adsorbed state are assumed to have no barrier. An atom joins or leaves a solid, with no barrier, as a bare adatom. On a flat face a lone one usually lies well above the solid, so the last ligand may leave more easily at a real step or island. A metal atom can also do so with one of the face's O, as at a kink, and in a further run with one halogen. Either can give etching, which may or may not be real. Where DFT's layers of a compound film's own elements, or of Al or Zn, gather into islands, atoms also pass straight between those and the solids, which can speed etching as well as growth, though a step's values are a lone adatom's. Other atoms first have to leave theirs.", "simulation": "Our own mean-field rate equations, with 15 sites a nm² and nothing fitted to measurements, ran from the clean face for up to 100 cycles. Residues can go on building up for thousands, so even a growth that isn't marked as still changing may later fall, or stop. By-products never return, one with a metal, Si or B but no C or H leaves no faster than its vapour pressure in that functional allows (where it isn't also a reactant, and the calculated solids and 100 Pa of O2 can make it up; RPBE's is often many powers of ten above the others', and can give false etching), and the face keeps its structure. In a cycle, residues stay on top and block the face, and a solid that their chemical potentials favour is only noted. The precursor was also run by itself, on the steps that all its cycles on this face share, and once more with its metal's carbides, nitrides, oxides and phosphides free to grow and one atomic layer of the film within reach. Any carbon of its own can also become graphite, with no barrier, in a third such run, and in no other. In those three its own O, and its N except on a nitride, are crowded as its other fragments are. No other solid has a surface of its own, so the model can miss the growth of an oxide that ends a real window. The cycles ended sooner only where they repeated exactly, or were very slow to integrate. Any others are marked as still changing if their deposit varied by over 5% plus 0.005 atoms a nm² in the last 30, unless they swing. A swing's mean can depend on the time steps. Bare foreign adatoms that are under 1e-20 a site name no solid, unless the face also holds islands of them, or bare carbon chains.", "crowding": "A fragment's binding weakens as in DFT's layers of it, or of one with the same two or more atoms other than H, and steeply beyond the densest, which a small cell can make too sharp for a large ligand. Any other, and NH3, is raised by the layer's spreading pressure times its van der Waals footprint, and if it's volatile by at most its binding. Any attraction in DFT's layers is left out, unless single atoms gather into islands. A gas with a calculated vapour pressure counts as volatile above 1e-4 Pa, a sharp switch that can itself start or stop the growth. Only this cycle's own layers lend their curves, so another cycle on this face may crowd the same fragment differently. A molecule that may lie on top of the layer takes almost no room, so one that evaporates slowly can pile up past a layer. A metal complex's saddle is raised as its reactants are, and any other by the mean of its two sides. There are no hydrogen bonds between unlike species, so NH3 and H2O are hindered too much. In 5678 of our rev-vdW-DF2 calculations of a fragment or a saddle in a layer of another, made after this rule was chosen, the mean rise was 0.52 eV, and 0.80 eV by this rule, whose mean error was 0.50 eV (77% of the rises' mean size). 40% of those layers were of O, CO, Cl or F, and 75% on pure metals. A full layer can jam, since a step's products need their whole size in it, which can give a false lack of growth. Growth can be very sensitive to those sizes: making one residue 7% smaller cut one cycle's a hundredfold, and giving fragments that differ only in H their own sizes, in place of one, moved some onsets by over 200 K, in several functionals alike. The model also assumes that H crowds only H, that bare metal atoms crowd only each other, that a co-reactant's own O, N, halogen, Si, B, Al or Zn species crowd only each other (but for O beside a halide or oxide precursor), and that all the rest crowd each other. In DFT's layers those groups do crowd each other. The assumption stands in for a real layer's defects and for reactions on top of it, so the groups' amounts can add up to more than a real face holds. One further run has a single group. Where a layer was calculated in two cells, and its lone fragment binds more strongly in the wider one than in the narrower, that gain is left out, as is any smaller repulsion."}, "checks_against_measurements": ["This model missed our pass mark against published processes (70% of each outcome right, and temperatures within 50 K, better than guessing their median and 75% in order). So did an earlier version, whose cases guided its changes. It ran at its own doses, on flat faces, and is fitted to no case, but wasn't built blind to any. Growth counted, self-limited or not, at any temperature that the paper tried, unless one foreign solid stayed favoured. The figures are rev-vdW-DF2's. Its new cases are too few for a pass. Of 6 processes that grew the metal, it grew it in 3, but all of those are just old cases with one more dose. In 6 that grew an oxide or a nitride, it grew no metal, but nothing else either. For 7 precursors, its temperatures of decomposition were a mean 219 K from the published ones (42% of the absolute temperature; +162 K with its sign), or 120 K (23%; +40 K) if their carbon can become graphite, against 85 K for guessing their median. Many of the published ones are only upper bounds, and one is disputed. On the old cases, which are no test of the changes, it grew the metal in 19 of the 24 that did (RPBE in 4, and rev-vdW-DF2 in 2 if every adsorbate crowds every other), and wrongly in 3 of the 11 that didn't. It was off by 78 K (16%; +58 K) in 18 lowest reported temperatures of growth, against 47 K for guessing, and by 267 K (50%; +255 K) in 8 of decomposition, or 126 K (24%; +37 K) with graphite, against 86 K. Temperatures outside 50 to 650 °C count as those ends, and without graphite 9 of the 15 precursors didn't decompose below 650 °C. Most of the processes that grew the metal burn the ligands of Ru, Rh or Ir, and none confirms the model's growth from a chloride, or of a silicide or an aluminide.", "The model also missed our pass mark on published processes for Co, Cu, Ni, Pt, W and four nitrides, with no silicide or aluminide among them. They were listed beforehand, but the model was then changed after runs on closely related cycles, and a few weren't calculated. In rev-vdW-DF2 it grew the metal in 13 of 15 that did (7 if every adsorbate crowds every other, and 4 in RPBE), though two of those were only a Cu precursor's own decomposition. The count stayed at 13 until more of nitrogen's steps were added, which made it 14, but that came after these results had been seen, so the gain is no test. It grew the metal in just 2 of 12 more that had been set aside as poorer tests. It grew a conducting nitride in 2 of 10 that did, and only from 450 °C. Of 28 that gave an oxide, another nitride or nothing, it wrongly grew the conductor in 11 (4 with that crowding), and nothing in 14. With O₂ or O₃ as the only co-reactant, all 12 processes of Co, Cu, Ni and W really gave oxides, but it gave the metal in 7. It was off by a mean 122 K (23% of the absolute temperature; +89 K with its sign) in 11 lowest reported temperatures of growth, most of all on the nitrides, against 79 K for guessing their median. In 11 temperatures of decomposition, many only bounds and none on Cu or Ni, it was off by 264 K (51%; +264 K), or 135 K (26%; +84 K) with graphite, against 66 K. Those figures count as 650 °C the 2 that didn't grow below that, and the 7 that didn't decompose (1 with graphite).", "Against the tabulated enthalpies of 26 whole reactions of 12 precursors (halides, carbonyls and RuO₄), for each molecule of precursor, the mean absolute error was 1.57 eV (47% of the mean size) in rev-vdW-DF2, 1.59 (47%) in r²SCAN+rVV10, 1.94 (57%) in optB88-vdW and 1.76 (52%) in RPBE. Every one was too far uphill in every method, so the methods' spread doesn't show this error. VASP repeated three of them in all but RPBE, and was a further 0.05 to 0.36 eV uphill (2% to 13% of the error). In rev-vdW-DF2, 93 differences between them of over 0.3 eV (5.1 on average) were 15% off, and 95% had the right sign. So rev-vdW-DF2 missed our pass mark (0.5 eV and 15%). For 3 that burn two precursors' ligands, the mean absolute error was 5.53 eV (8.9% of the mean size) in rev-vdW-DF2, 4.46 (7.1%) in r²SCAN+rVV10, 5.67 (9.1%) in optB88-vdW and 4.88 (7.8%) in RPBE. So rev-vdW-DF2 missed our pass mark (the same).", "Against 15 barriers of small molecules on Ru, Rh, Ir and NiAl, derived from measurements (three are those of functionals that match molecular beams, one of them RPBE), the mean absolute error was 0.41 eV (46% of the mean size) in rev-vdW-DF2, 0.50 (55%) in r²SCAN+rVV10, 0.35 (39%) in optB88-vdW and 0.16 (18%) in RPBE. On average rev-vdW-DF2 put the 7 from the gas 0.56 eV (77%) too low, the 5 splittings on the surface 0.29 eV (31%) too low and the 3 recombinations 0.28 eV (22%) too high. In rev-vdW-DF2, 29 differences between them of over 0.2 eV (0.87 on average) were 58% off, and 86% had the right sign. So rev-vdW-DF2 missed our pass mark (0.2 eV and 25%, with differences under 50% off and 85% right in sign). RPBE met it. Trends between faces are barely tested. No measured case had a halogen, a precursor or a large ligand, or was on Mo or a silicide.", "Against 9 binding energies of H, O and small molecules on Ru, Rh and Ir, derived from measurements, the mean absolute error was 0.33 eV (29% of the mean size) in rev-vdW-DF2, 0.49 (43%) in r²SCAN+rVV10, 0.33 (29%) in optB88-vdW and 0.29 (25%) in RPBE. In rev-vdW-DF2, all of them were too strong. RPBE's error is mostly that of NH₃ and two alkanes, which it binds too weakly or not at all. In rev-vdW-DF2, 7 differences between them of over 0.2 eV (0.61 on average) were 25% off, and 100% had the right sign. So rev-vdW-DF2 missed our pass mark (0.2 eV and 25%, with differences under 50% off and 85% right in sign). Trends between faces are barely tested. No measured case had a halogen, a precursor or a large ligand, or was on Mo or a compound."], "this_network": {"fragments": 75, "steps": {"with a saddle": 140, "with no saddle on their lowest proposed path": 1, "with an estimated top": 1}, "layers": 12}, "how_steps_are_given": "Each functional's list is the reaction energy and the barrier (electronic, in eV), and log10 of the rate constant per second at 200, 300 and 400 °C. All are for the bare face, and count from reactants that lie apart, so crowding changes them. A rate is the constant times each reactant's coverage, and a landing's is for one site at its dose's pressure. The bonds and the prefactor are rev-vdW-DF2's, and the prefactor goes with the electronic barrier at 300 °C. The lists of fastest steps rank only scissions, chosen transfers and desorption, and not additions or most other reverse steps, which may be faster.", "cycle": {"simulation": "rev-vdW-DF2's at 250 °C", "outcome": "self-limited growth", "its last cycle's balance for each Rh atom, to two figures, without traces but with side reactions, which an endless supply of gas can make huge": "Rh(C2H4)2(acac)(g) + 10 O2(g) → Rh(s) + 0.16 C2H4(g) + 7.8 CO2(g) + 0.84 CO(g) + H2(g) + 6.2 H2O(g)", "route": "One closed route along that cycle's net flows, for one unit of Rh. Others run beside it, so its net reaction needn't be the balance.", "net": {"reaction": "Rh(C2H4)2(acac)(g) + 47/4 O2(g) → Rh(s) + 9 CO2(g) + 15/2 H2O(g)", "electronic energy, and free energy at 200, 300 and 400 °C with each gas at 1 bar, in eV": {"rev-vdW-DF2": [-49.23, -51.22, -51.68, -52.15], "r²SCAN+rVV10": [-48.6, -50.58, -51.05, -51.51], "optB88-vdW": [-49.04, -51.03, -51.49, -51.95], "RPBE": [-48.58, -50.57, -51.03, -51.49]}, "agreement": "The functionals agree on the sign at 300 °C, where they differ by up to 0.65 eV, or 1% of its mean size.", "by_other_methods": {"about": "Enthalpy at 298 K, partly from measurement. The gases and the solid's free atoms are in each method, in Gaussians, with rev-vdW-DF2's vibrations. The atoms condense by their elements' measured enthalpies of sublimation (CRC Handbook, 2000), and a compound forms from its elements in rev-vdW-DF2. It has no spin–orbit coupling, whose lowering of a heavy atom would put deposition further downhill. No rate or simulation uses it. Against the tabulated enthalpies of 12 reductions of gaseous halides and oxides by H₂, the mean absolute error was 0.46 eV (20% of the mean size) in ωB97M-V, 0.55 (23%) in ωB97M(2) and 0.35 (15%) in CCSD(T). So ωB97M-V missed our pass mark (0.5 eV and 15%). On the 26 reactions by which the slabs' methods were checked, the mean absolute error was 0.72 eV (21% of the mean size) in ωB97M-V, 0.85 (25%) in ωB97M(2) and 0.32 (9.4%) in CCSD(T). On the 3 that burn ligands, the mean absolute error was 1.68 eV (2.7% of the mean size) in ωB97M-V, 1.68 (2.7%) in ωB97M(2) and 0.32 (2.1%) in CCSD(T) (on the 1 that gave a value). No scored case had Rh or Ir.", "enthalpy_at_25_°C_eV": {"CCSD(T)": -52.66, "ωB97M-V": -51.95, "ωB97M(2)": -51.75}}}, "doses": [{"dose": "Rh(C2H4)2(acac)", "sum": "Rh(C2H4)2(acac)(g) + 17/2 O* → Rh(s) + 2 CO2(g) + 13/2 H2O(g) + 2 CHC* + 3 C*", "steps": [{"step": "Rh(C2H4)2(acac)(g) → Rh(C2H4)2(acac)*", "rev-vdW-DF2": [-3.04, 0.0, 3.7, 3.7, 3.6], "r²SCAN+rVV10": [-3.74, 0.0, 3.7, 3.7, 3.6], "optB88-vdW": [-2.97, 0.0, 3.7, 3.7, 3.6], "RPBE": [-0.08, 0.0, -2.0, -2.2, -2.3]}, {"step": "Rh(C2H4)2(acac)* → Rh(C2H4)(acac)* + C2H4*", "note": "Its top is the highest of several saddles.", "rev-vdW-DF2": [-0.91, 0.12, 11.8, 12.0, 12.2], "r²SCAN+rVV10": [-0.93, 0.16, 11.4, 11.7, 11.9], "optB88-vdW": [-0.92, 0.1, 12.0, 12.2, 12.4], "RPBE": [-1.07, 0.14, 11.7, 11.9, 12.1], "bonds_at_the_saddle": "Rh–C 2.13 Å", "log10_prefactor": 13.1}, {"step": "Rh(C2H4)(acac)* → Rh(C2H4)* + acac*", "rev-vdW-DF2": [0.17, 0.47, 8.1, 9.0, 9.6], "r²SCAN+rVV10": [0.22, 0.44, 8.4, 9.2, 9.8], "optB88-vdW": [0.16, 0.46, 8.3, 9.1, 9.7], "RPBE": [-0.02, 0.5, 7.7, 8.7, 9.3], "bonds_at_the_saddle": "Rh–O 2.85 Å", "log10_prefactor": 13.1}, {"step": "acac* → CH3C(O)CHC(CH2)O* + H*", "rev-vdW-DF2": [-0.43, 0.29, 10.1, 10.4, 10.6], "r²SCAN+rVV10": [-0.61, 0.18, 11.2, 11.3, 11.4], "optB88-vdW": [-0.36, 0.39, 9.0, 9.5, 9.8], "RPBE": [-0.03, 0.65, 6.2, 7.2, 7.9], "bonds_at_the_saddle": "C–H 1.43 Å", "log10_prefactor": 12.9}, {"step": "CH3C(O)CHC(CH2)O* → CH2C(O)CHC(CH2)O* + H*", "rev-vdW-DF2": [-0.44, 0.26, 11.3, 11.6, 11.8], "r²SCAN+rVV10": [-0.57, 0.2, 12.0, 12.2, 12.3], "optB88-vdW": [-0.39, 0.34, 10.5, 10.9, 11.2], "RPBE": [-0.29, 0.38, 10.1, 10.6, 10.9], "bonds_at_the_saddle": "C–H 1.41 Å", "log10_prefactor": 13.9}, {"step": "CH2C(O)CHC(CH2)O* → CH2C(O)CHC(CH)O* + H*", "rev-vdW-DF2": [0.24, 0.77, 6.3, 7.6, 8.4], "r²SCAN+rVV10": [0.24, 0.81, 6.0, 7.2, 8.1], "optB88-vdW": [0.32, 0.86, 5.4, 6.8, 7.8], "RPBE": [0.25, 0.78, 6.3, 7.5, 8.4], "bonds_at_the_saddle": "C–H 1.61 Å", "log10_prefactor": 14.3}, {"step": "CH2C(O)CHC(CH)O* → CH2C(O)CHC(C)O* + H*", "rev-vdW-DF2": [-0.04, 0.64, 8.2, 9.2, 9.9], "r²SCAN+rVV10": [-0.04, 0.69, 7.6, 8.7, 9.5], "optB88-vdW": [0.03, 0.71, 7.4, 8.6, 9.4], "RPBE": [-0.2, 0.48, 9.8, 10.6, 11.1], "bonds_at_the_saddle": "C–H 1.42 Å", "log10_prefactor": 14.8}, {"step": "CH2C(O)CHC(C)O* → CH2C(O)CHCO* + C*", "rev-vdW-DF2": [-1.03, 0.89, 4.2, 5.8, 6.9], "r²SCAN+rVV10": [-1.3, 0.89, 4.2, 5.8, 6.9], "optB88-vdW": [-0.93, 0.95, 3.6, 5.3, 6.5], "RPBE": [-0.67, 1.0, 3.0, 4.8, 6.1], "bonds_at_the_saddle": "C–C 1.82 Å", "log10_prefactor": 13.6}, {"step": "CH2C(O)CHCO* → CHC(O)CHCO* + H*", "rev-vdW-DF2": [0.38, 0.96, 4.5, 6.1, 7.2], "r²SCAN+rVV10": [0.39, 1.02, 3.9, 5.6, 6.7], "optB88-vdW": [0.45, 1.05, 3.6, 5.3, 6.5], "RPBE": [0.35, 0.94, 4.8, 6.3, 7.3], "bonds_at_the_saddle": "C–H 1.59 Å", "log10_prefactor": 14.5}, {"step": "CHC(O)CHCO* → CC(O)CHCO* + H*", "rev-vdW-DF2": [0.04, 0.68, 7.7, 8.8, 9.6], "r²SCAN+rVV10": [0.02, 0.72, 7.3, 8.5, 9.3], "optB88-vdW": [0.1, 0.74, 7.0, 8.3, 9.1], "RPBE": [-0.12, 0.53, 9.3, 10.1, 10.7], "bonds_at_the_saddle": "C–H 1.46 Å", "log10_prefactor": 14.8}, {"step": "CC(O)CHCO* → OCCHCO* + C*", "rev-vdW-DF2": [-0.56, 0.8, 5.5, 7.0, 8.0], "r²SCAN+rVV10": [-0.67, 0.82, 5.3, 6.8, 7.9], "optB88-vdW": [-0.52, 0.84, 5.2, 6.7, 7.8], "RPBE": [-0.46, 0.9, 4.5, 6.1, 7.3], "bonds_at_the_saddle": "C–C 2.14 Å", "log10_prefactor": 14.0}, {"step": "OCCHCO* → CHCO* + CO*", "rev-vdW-DF2": [-0.97, 0.23, 11.4, 11.8, 12.1], "r²SCAN+rVV10": [-0.96, 0.31, 10.6, 11.2, 11.5], "optB88-vdW": [-0.96, 0.26, 11.1, 11.6, 11.9], "RPBE": [-1.18, 0.07, 13.0, 13.1, 13.1], "bonds_at_the_saddle": "C–C 1.78 Å", "log10_prefactor": 13.9}, {"step": "Rh(C2H4)* → Rh* + C2H4*", "rev-vdW-DF2": [0.1, 8.7, 9.4, 9.8], "r²SCAN+rVV10": [0.07, 0.32, 9.3, 9.8, 10.2], "optB88-vdW": [0.1, 0.38, 8.6, 9.3, 9.7], "RPBE": [0.33, 0.65, 5.8, 6.9, 7.7], "bonds_at_the_saddle": "Rh–C 3.19 Å", "log10_prefactor": 12.6}, {"step": "C2H4* → CH2CH* + H*", "times": "2", "rev-vdW-DF2": [-0.2, 0.38, 10.0, 10.4, 10.7], "r²SCAN+rVV10": [-0.32, 0.3, 10.9, 11.2, 11.4], "optB88-vdW": [-0.06, 0.52, 8.5, 9.2, 9.7], "RPBE": [0.02, 0.57, 8.0, 8.8, 9.3], "bonds_at_the_saddle": "C–H 1.56 Å", "log10_prefactor": 13.8}, {"step": "CHCO* → CO* + CH*", "rev-vdW-DF2": [-1.21, 0.3, 10.0, 10.5, 10.9], "r²SCAN+rVV10": [-1.34, 0.27, 10.3, 10.7, 11.1], "optB88-vdW": [-1.17, 0.36, 9.4, 10.0, 10.4], "RPBE": [-1.23, 0.3, 10.0, 10.5, 10.8], "bonds_at_the_saddle": "C–C 1.59 Å", "log10_prefactor": 13.1}, {"step": "CH2CH* → C2H2* + H*", "times": "2", "rev-vdW-DF2": [-0.6, 0.1, 12.7, 12.8, 12.9], "r²SCAN+rVV10": [-0.66, 0.09, 12.8, 12.9, 12.9], "optB88-vdW": [-0.59, 0.12, 12.4, 12.6, 12.7], "RPBE": [-0.56, 0.12, 12.5, 12.6, 12.7], "bonds_at_the_saddle": "C–H 1.51 Å", "log10_prefactor": 13.6}, {"step": "C2H2* → CHC* + H*", "times": "2", "rev-vdW-DF2": [0.09, 6.3, 7.5, 8.4], "r²SCAN+rVV10": [-0.01, 0.75, 6.7, 7.9, 8.7], "optB88-vdW": [0.17, 0.86, 5.4, 6.9, 7.9], "RPBE": [0.16, 0.84, 5.7, 7.1, 8.1], "bonds_at_the_saddle": "C–H 1.54 Å", "log10_prefactor": 14.5}, {"step": "CH* → C* + H*", "rev-vdW-DF2": [-0.2, 0.64, 7.6, 8.6, 9.3], "r²SCAN+rVV10": [-0.31, 0.61, 8.0, 9.0, 9.6], "optB88-vdW": [-0.14, 0.74, 6.7, 7.8, 8.7], "RPBE": [-0.11, 0.73, 6.7, 7.9, 8.7], "bonds_at_the_saddle": "C–H 1.39 Å", "log10_prefactor": 14.3}, {"step": "Rh* → Rh(s)", "reaction_energy_eV": {"rev-vdW-DF2": -0.83, "r²SCAN+rVV10": -0.84, "optB88-vdW": -0.76, "RPBE": -0.67}}, {"step": "CO* + O* → CO2*", "times": "2", "rev-vdW-DF2": [0.68, 0.94, 2.1, 3.9, 5.1], "r²SCAN+rVV10": [0.67, 1.07, 0.8, 2.8, 4.1], "optB88-vdW": [0.71, 0.95, 2.0, 3.8, 5.0], "RPBE": [0.76, 0.96, 2.0, 3.7, 5.0], "bonds_at_the_saddle": "O–C 1.75 Å", "log10_prefactor": 12.1}, {"step": "CO2* → CO2(g)", "times": "2", "rev-vdW-DF2": [0.43, 0.43, 11.8, 12.6, 13.1], "r²SCAN+rVV10": [0.75, 0.75, 8.4, 9.8, 10.7], "optB88-vdW": [0.4, 0.4, 12.2, 12.9, 13.1], "RPBE": [-0.47, 0.0, 13.0, 13.1, 13.1], "log10_prefactor": 16.4}, {"step": "H* + O* → OH*", "times": "13", "rev-vdW-DF2": [-0.03, 0.83, 4.2, 5.7, 6.7], "r²SCAN+rVV10": [0.03, 0.97, 2.7, 4.4, 5.6], "optB88-vdW": [-0.06, 0.85, 3.9, 5.5, 6.5], "RPBE": [-0.17, 0.78, 4.7, 6.1, 7.1], "bonds_at_the_saddle": "O–H 1.44 Å", "log10_prefactor": 13.0}, {"step": "2 OH* → H2O* + O*", "times": "13/2", "rev-vdW-DF2": [0.34, 0.34, 9.6, 10.1, 10.4], "r²SCAN+rVV10": [0.41, 0.41, 8.8, 9.4, 9.9], "optB88-vdW": [9.5, 10.0, 10.3], "RPBE": [0.29, 0.29, 9.6, 10.1, 10.4], "bonds_at_the_saddle": "O–H 1.03 Å, H–O 1.56 Å", "log10_prefactor": 13.1}, {"step": "H2O* → H2O(g)", "times": "13/2", "rev-vdW-DF2": [0.52, 0.52, 9.7, 10.5, 11.0], "r²SCAN+rVV10": [0.65, 0.65, 8.3, 9.3, 10.0], "optB88-vdW": [0.53, 0.53, 9.6, 10.4, 10.9], "RPBE": [0.12, 0.12, 13.0, 13.1, 13.1], "log10_prefactor": 15.0}]}, {"dose": "O2", "sum": "47/4 O2(g) + 2 CHC* + 3 C* → 7 CO2(g) + H2O(g) + 17/2 O*", "steps": [{"step": "O2(g) → O2*", "times": "47/4", "rev-vdW-DF2": [-1.94, 0.0, 5.2, 5.1, 5.1], "r²SCAN+rVV10": [-1.91, 0.0, 5.2, 5.1, 5.1], "optB88-vdW": [-1.97, 0.0, 5.2, 5.1, 5.1], "RPBE": [-1.27, 0.0, 5.2, 5.1, 5.1]}, {"step": "O2* → 2 O*, with no saddle by assumption", "times": "47/4", "note": "Many starts of O2* fell apart as they relaxed on the learned potential PET-MAD, so the simulation lets it split and rejoin with no saddle, beside any path that has one. DFT didn't test that.", "reaction_energy_eV": {"rev-vdW-DF2": -2.43, "r²SCAN+rVV10": -2.73, "optB88-vdW": -2.43, "RPBE": -2.09}}, {"step": "CHC* + O* → C2* + OH*", "times": "2", "rev-vdW-DF2": [0.81, 1.2, 0.8, 2.8, 4.2], "r²SCAN+rVV10": [0.76, 1.28, -0.1, 2.1, 3.6], "optB88-vdW": [0.76, 1.23, 0.5, 2.5, 4.0], "RPBE": [0.73, 1.21, 0.7, 2.7, 4.2], "bonds_at_the_saddle": "C–H 1.35 Å, H–O 1.28 Å", "log10_prefactor": 13.4}, {"step": "2 OH* → H2O* + O*", "values": "as above"}, {"step": "C2* + O* → CCO*", "times": "2", "rev-vdW-DF2": [-1.03, 1.5, -3.6, -0.9, 1.0], "r²SCAN+rVV10": [-0.8, 1.73, -6.1, -2.9, -0.7], "optB88-vdW": [-1.02, 1.52, -3.9, -1.1, 0.8], "RPBE": [-1.4, 1.43, -2.9, -0.3, 1.6], "bonds_at_the_saddle": "C–O 1.90 Å", "log10_prefactor": 12.3}, {"step": "CCO* → CO* + C*", "times": "2", "rev-vdW-DF2": [-1.09, 0.42, 8.6, 9.3, 9.8], "r²SCAN+rVV10": [-1.26, 0.38, 9.1, 9.7, 10.1], "optB88-vdW": [-1.02, 0.51, 7.6, 8.5, 9.1], "RPBE": [-0.99, 0.48, 8.0, 8.8, 9.4], "bonds_at_the_saddle": "C–C 1.69 Å", "log10_prefactor": 13.0}, {"step": "H2O* → H2O(g)", "values": "as above"}, {"step": "C* + O* → CO*", "times": "5", "rev-vdW-DF2": [-0.24, 1.76, -6.1, -2.8, -0.5], "r²SCAN+rVV10": [-0.05, 1.95, -8.1, -4.5, -2.0], "optB88-vdW": [1.76, -6.1, -2.8, -0.5], "RPBE": [-0.64, 1.67, -5.1, -2.0, 0.2], "bonds_at_the_saddle": "C–O 1.87 Å", "log10_prefactor": 12.6}, {"step": "CO* + O* → CO2*", "times": "7", "values": "as above"}, {"step": "CO2* → CO2(g)", "times": "7", "values": "as above"}]}]}, "competing_reactions": {"fastest_steps_of_each_reactant_and_ligand": {"Rh(C2H4)2(acac)*": [{"step": "Rh(C2H4)2(acac)* → Rh(C2H4)(acac)* + C2H4*", "values": "as above"}, {"step": "Rh(C2H4)2(acac)* → Rh(CH3C(O)CHC(CH2)O)(C2H4)2* + H*", "rev-vdW-DF2": [-0.5, 0.56, 8.1, 8.9, 9.5], "r²SCAN+rVV10": [-0.6, 0.5, 8.8, 9.4, 9.9], "optB88-vdW": [-0.47, 0.63, 7.3, 8.3, 8.9], "RPBE": [-0.35, 0.7, 6.7, 7.7, 8.5], "bonds_at_the_saddle": "C–H 1.49 Å", "log10_prefactor": 13.8}, {"step": "Rh(C2H4)2(acac)* → Rh(C2H4)2* + acac*", "note": "Its top is the highest of several saddles.", "rev-vdW-DF2": [-0.73, 5.9, 7.3, 8.3], "r²SCAN+rVV10": [-0.75, 0.91, 4.6, 6.3, 7.4], "optB88-vdW": [-0.7, 0.76, 6.3, 7.6, 8.6], "RPBE": [-0.92, 0.54, 8.6, 9.5, 10.2], "bonds_at_the_saddle": "Rh–O 3.25 Å", "log10_prefactor": 14.3}, {"step": "Rh(C2H4)2(acac)* → Rh(C2H4)2(acac)(g)", "rev-vdW-DF2": [3.04, 3.04, -12.9, -7.2, -3.1], "r²SCAN+rVV10": [3.74, 3.74, -20.3, -13.3, -8.4], "optB88-vdW": [2.97, 2.97, -12.1, -6.5, -2.6], "RPBE": [0.08, 0.08, 13.0, 13.1, 13.1], "log10_prefactor": 19.6}], "O2*": [{"step": "O2* → 2 O*", "rev-vdW-DF2": [-2.43, 0.05, 12.0, 12.1, 12.1], "r²SCAN+rVV10": [-2.73, 0.03, 12.1, 12.2, 12.2], "optB88-vdW": [-2.43, 0.04, 12.0, 12.1, 12.1], "RPBE": [-2.09, 0.08, 11.7, 11.8, 11.9], "bonds_at_the_saddle": "O–O 1.38 Å", "log10_prefactor": 12.5}, {"step": "O2* → O2(g)", "rev-vdW-DF2": [1.94, 1.94, -3.6, -0.2, 2.2], "r²SCAN+rVV10": [1.91, 1.91, -3.3, 0.1, 2.5], "optB88-vdW": [1.97, 1.97, -4.0, -0.4, 2.0], "RPBE": [1.27, 1.27, 3.4, 5.7, 7.2], "log10_prefactor": 16.9}], "C2H4*": [{"step": "C2H4* → CH2CH* + H*", "values": "as above"}, {"step": "C2H4* → C2H4(g)", "rev-vdW-DF2": [1.43, 1.43, 1.3, 3.9, 5.6], "r²SCAN+rVV10": [1.67, 1.67, -1.2, 1.8, 3.9], "optB88-vdW": [1.4, 1.4, 1.7, 4.2, 5.9], "RPBE": [0.66, 0.66, 9.5, 10.6, 11.4], "log10_prefactor": 16.5}, {"step": "C2H4* + O* → CH2CH* + OH*", "rev-vdW-DF2": [-0.23, 1.07, 1.7, 3.5, 4.7], "r²SCAN+rVV10": [-0.29, 1.13, 1.1, 3.0, 4.3], "optB88-vdW": [-0.13, 1.14, 1.0, 2.9, 4.2], "RPBE": [-0.15, 1.14, 1.0, 2.9, 4.2], "bonds_at_the_saddle": "C–H 1.39 Å, H–O 1.23 Å", "log10_prefactor": 12.9}], "acac*": [{"step": "acac* → CH3C(O)CHC(CH2)O* + H*", "values": "as above"}, {"step": "acac* + O* → CH3C(O)CHC(CH2)O* + OH*", "rev-vdW-DF2": [-0.46, 0.86, 4.3, 5.6, 6.6], "r²SCAN+rVV10": [-0.58, 0.91, 3.8, 5.2, 6.2], "optB88-vdW": [-0.43, 0.87, 4.2, 5.6, 6.6], "RPBE": [-0.2, 0.94, 3.4, 4.9, 6.0], "bonds_at_the_saddle": "C–H 1.41 Å, H–O 1.20 Å", "log10_prefactor": 13.2}]}, "the_precursor_alone": {"about": "One dose and purge of the precursor on the clean face at 400 °C, in rev-vdW-DF2's simulation.", "gases_given_off_less_taken_up_per_nm2": {"H2(g)": 9.6, "CO(g)": 2.9, "Rh(C2H4)2(acac)(g)": -1.4, "C2H4(g)": 0.54}, "left_on_each_nm2": {"C*": 8.9}, "one_of_its_routes": "Rh(C2H4)2(acac)(g) → Rh(s) + 2 C2H4(g) + 2 CO(g) + 7/2 H2(g) + 3 C*", "steps": [{"step": "Rh(C2H4)2(acac)(g) → Rh(C2H4)2(acac)*", "values": "as above"}, {"step": "Rh(C2H4)2(acac)* → Rh(C2H4)(acac)* + C2H4*", "values": "as above"}, {"step": "Rh(C2H4)(acac)* → Rh(C2H4)* + acac*", "values": "as above"}, {"step": "acac* → CH3C(O)CHC(CH2)O* + H*", "values": "as above"}, {"step": "CH3C(O)CHC(CH2)O* → CH2C(O)CHC(CH2)O* + H*", "values": "as above"}, {"step": "CH2C(O)CHC(CH2)O* → CH2C(O)CHC(CH)O* + H*", "values": "as above"}, {"step": "CH2C(O)CHC(CH)O* → CH2C(O)CHC(C)O* + H*", "values": "as above"}, {"step": "CH2C(O)CHC(C)O* → CH2C(O)CHCO* + C*", "values": "as above"}, {"step": "CH2C(O)CHCO* → CHC(O)CHCO* + H*", "values": "as above"}, {"step": "CHC(O)CHCO* → CC(O)CHCO* + H*", "values": "as above"}, {"step": "CC(O)CHCO* → OCCHCO* + C*", "values": "as above"}, {"step": "OCCHCO* → CHCO* + CO*", "values": "as above"}, {"step": "Rh(C2H4)* → Rh* + C2H4*", "values": "as above"}, {"step": "CHCO* → CO* + CH*", "values": "as above"}, {"step": "C2H4* → C2H4(g)", "times": "2", "values": "as above"}, {"step": "CO* → CO(g)", "times": "2", "rev-vdW-DF2": [2.12, 2.12, -6.1, -2.3, 0.3], "r²SCAN+rVV10": [2.33, 2.33, -8.4, -4.2, -1.3], "optB88-vdW": [2.06, 2.06, -5.5, -1.8, 0.7], "RPBE": [1.66, 1.66, -1.3, 1.7, 3.7], "log10_prefactor": 16.3}, {"step": "CH* → C* + H*", "values": "as above"}, {"step": "2 H* → H2*, with no saddle by assumption", "times": "7/2", "note": "Many starts of H2* fell apart as they relaxed on the learned potential PET-MAD, so the simulation lets it split and rejoin with no saddle, beside any path that has one. DFT didn't test that.", "reaction_energy_eV": {"rev-vdW-DF2": 0.99, "r²SCAN+rVV10": 1.2, "optB88-vdW": 0.89, "RPBE": 0.8}}, {"step": "H2* → H2(g)", "times": "7/2", "rev-vdW-DF2": [0.05, 0.05, 11.3, 11.2, 11.2], "r²SCAN+rVV10": [0.08, 0.08, 11.0, 11.0, 11.0], "optB88-vdW": [0.07, 0.07, 11.1, 11.1, 11.1], "RPBE": [-0.05, 0.0, 12.4, 12.1, 11.9], "log10_prefactor": 11.7}, {"step": "Rh* → Rh(s)", "values": "as above"}]}, "by_thermodynamics": {"about": "Each reactant's most favourable overall reaction by itself or with the film, whatever its rate, among the calculated solids and this network's gases, by rev-vdW-DF2's free energy at 300 °C.", "Rh(C2H4)2(acac)": {"reaction": "Rh(C2H4)2(acac)(g) → Rh(s) + 17/4 C(s) + CO2(g) + 15/4 CH4(g)", "electronic energy, and free energy at 200, 300 and 400 °C with each gas at 1 bar, in eV": {"rev-vdW-DF2": [-3.92, -6.36, -6.82, -7.26], "r²SCAN+rVV10": [-3.89, -6.33, -6.79, -7.23], "optB88-vdW": [-3.87, -6.32, -6.78, -7.22], "RPBE": [-3.81, -6.25, -6.71, -7.15]}, "agreement": "The functionals agree on the sign at 300 °C, where they differ by up to 0.11 eV, or 2% of its mean size."}, "O2": {"reaction": "Rh(s) + O2(g) → RhO2(s)", "electronic energy, and free energy at 200, 300 and 400 °C with each gas at 1 bar, in eV": {"rev-vdW-DF2": [-2.83, -1.84, -1.65, -1.45], "r²SCAN+rVV10": [-3.03, -2.04, -1.85, -1.66], "optB88-vdW": [-3.05, -2.07, -1.87, -1.68], "RPBE": [-1.83, -0.85, -0.65, -0.46]}, "agreement": "The functionals agree on the sign at 300 °C, where they differ by up to 1.22 eV, or 81% of its mean size."}}, "decomposition_in_the_gas": {"method": "Single points in Gaussian bases in our DFT code, on PBE0-D3(BJ) structures, for the single steps that a search with the learned potential OrbMol-v2 found likeliest. Saddles have transition-state theory's rates, and bonds that break without one a ceiling, from rejoining at every collision. The rates are for 10 Pa of the vapour in 100 Pa of N2, and are forward ones alone, so less is lost where the products rejoin. Surfaces, chains and routes of several steps aren't counted, and can be far faster. Against 5 measured rates of silanes' and aluminium alkyls' eliminations at high pressure, the rates were off by a mean factor of 18.1 in ωB97M-V, 19.8 in PBE0-D3(BJ) and 86.0 in r²SCAN-D4. As free-energy barriers, in ωB97M-V, 8 differences between them of over 0.2 eV (0.68 on average) were 29% off, and 100% had the right sign. So ωB97M-V missed our pass mark (tenfold, with differences under 50% off and 85% right in sign). No transition metal's rate was checked, nor the slowing at low pressure. These rates aren't in the simulation.", "Rh(C2H4)2(acac)": {"fastest_at_400_°C": "Rh(C2H4)2(acac) → Rh(C2H4)(acac) + C2H4", "log10 of a ceiling on the calculated channels' forward rate per second at 200, 300 and 400 °C": {"ωB97M-V": [1.4, 4.4, 6.1], "PBE0-D3(BJ)": [0.0, 3.3, 5.5], "r²SCAN-D4": [-1.6, 2.0, 4.5], "ωB97M(2)": [-1.4, 2.2, 4.6], "CCSD(T)": [-1.0, 2.5, 4.9]}}, "O2": {"fastest_at_400_°C": "O2 → 2 O", "log10 of a ceiling on the calculated channels' forward rate per second at 200, 300 and 400 °C": {"ωB97M-V": [-48.3, -38.7, -32.0], "PBE0-D3(BJ)": [-49.1, -39.4, -32.5], "r²SCAN-D4": [-51.4, -41.2, -34.1], "ωB97M(2)": [-47.9, -38.4, -31.7], "CCSD(T)": [-45.8, -36.6, -30.2]}}}}, "simulated_growth": {"about": "Simulated every 25 °C. Growth is the metal's atoms a nm² in the last cycle, and counts from 0.15. It's unlimited, as in chemical vapour deposition, if it's over 30 or if a dose of the precursor by itself still deposits over a quarter as much after 200 to 1,900 s of it, on the shared steps, which lack any traps or routes that this cycle's add. That deposit may then still be changing, by tenfold or more. What one reactant deposits otherwise is named at about that share, and etching is a net loss of the metal. Such rates assume an endless supply of gas. Self-limited growth needn't be saturated, since the cycle may clear the residues that stop a reactant by itself. A window is where growth is self-limited, the metal's share of the deposit is within 9 at.% of the film's, the precursor doesn't go on depositing with its residues, and no foreign solid is named. One is named only if it's favoured at the end of every dose (in unlimited growth, of the precursor's), among the elements and the incomplete set of compounds, nearly all binary, that were calculated. The face also has to hold over one atom a nm² of each of its foreign elements, even if only in whole ligands, so a solid may be favoured within a window too. Of several, the one that gains most for each of its atoms is named, though another may be more stable. All four functionals put every checked deposition from a halide, a carbonyl or RuO4 too far uphill, by about half of its enthalpy's mean size, so a lack of growth, or etching, may be false even where they agree.", "doubt": "The precursor's carbon has no sink in the model's main runs, so any that stays shuts the face, and limits the growth by assumption. A lack of deposition by the precursor alone, or a window's upper end, is therefore no sign that it's stable. In the other limit, if its carbon can also become graphite with no barrier, which may be too easy, the precursor alone first goes on depositing at 175 °C in rev-vdW-DF2. Only bare C atoms and chains become graphite, so any other fragments can jam the face, and delay that by over 100 K. RhO2 leaves as fast as its vapour pressure in the model allows at 350 to 425 °C in RPBE. That rate is an upper bound, and the pressure can be several powers of ten off, so any etching, onset or end of growth there is unsure. Up to 400 °C the film is etched as RhO2 in only some functionals (375 to 400 °C in RPBE), so that may be their error. At 375 °C that gas's vapour pressure is about 1e-17 Pa in rev-vdW-DF2, 1e-23 Pa in r²SCAN+rVV10, 1e-18 Pa in optB88-vdW and 1e-5 Pa in RPBE. Near or below the simulated amounts of O*, DFT's layers rebuild the face or react, so their saturation is unsure, and a real face may go on reacting. Whether rev-vdW-DF2 has a window rests on which adsorbates are assumed to crowd each other.", "rev-vdW-DF2": {"outcomes": {"50 °C": "no growth of Rh, with solid RhO2 favoured", "75 to 650 °C": "self-limited growth"}, "°C": [100, 150, 200, 250, 300, 350, 400], "Rh in a cycle": [1.8, 1.8, 1.8, 1.6, 1.4, 1.4, 1.4], "Rh from the precursor alone, with no sink for its carbon": [0, 0, 0, 0, 0, 0, 0], "Rh from the precursor alone, if its residues can form solids, and its carbon graphite, with no barrier": [0.0074, 0.067, 3.6, 60, 470, 2500, 12000], "C left in broken ligands by its first dose": [15, 15, 12, 10, 9.5, 9.2, 8.9], "at_50_°C_where_the_cycles_give_no_growth": {"left_on_each_nm2": {"O*": 12, "CH2C(O)CHC(C)O*": 1.6, "CH3C(O)2CHC(C)O*": 1.4, "CC(O)CHC(O)O*": 0.26}, "most_limiting_step": "The face is still slowly filling with O, of which the doses remove less than they bring."}}, "r²SCAN+rVV10": {"outcomes": {"50 °C": "no growth of Rh, with solid RhO2 favoured", "75 °C": "self-limited growth, with solid Rh2O3 favoured", "100 to 650 °C": "self-limited growth"}, "°C": [100, 150, 200, 250, 300, 350, 400], "Rh in a cycle": [1.4, 1.7, 1.7, 1.7, 1.5, 1.4, 1.4], "Rh from the precursor alone, with no sink for its carbon": [0, 0, 0, 0, 0, 0, 0], "Rh from the precursor alone, if its residues can form solids, and its carbon graphite, with no barrier": [0, 0.011, 0.34, 6.9, 88, 840, 4500], "still_changing_in_the_last_cycle": "50 to 75 °C", "C left in broken ligands by its first dose": [15, 15, 15, 12, 10, 9.4, 9.0], "at_50_°C_where_the_cycles_give_no_growth": {"left_on_each_nm2": {"O*": 14, "CH2C(O)CHC(C)O*": 1.8, "CH3C(O)2CHC(C)O*": 0.93, "CC(O)CHC(O)O*": 0.53}, "most_limiting_step": "The face is still slowly filling with C and O, of which the doses remove less than they bring."}}, "optB88-vdW": {"outcomes": {"50 to 75 °C": "no growth of Rh, with solid RhO2 favoured", "100 to 650 °C": "self-limited growth"}, "°C": [100, 150, 200, 250, 300, 350, 400], "Rh in a cycle": [1.6, 1.9, 1.9, 1.8, 1.6, 1.4, 1.5], "Rh from the precursor alone, with no sink for its carbon": [0, 0, 0, 0, 0, 0, 0], "Rh from the precursor alone, if its residues can form solids, and its carbon graphite, with no barrier": [0.0072, 0.27, 6.8, 160, 1400, 8300, 35000], "C left in broken ligands by its first dose": [15, 15, 12, 11, 10, 9.4, 9.0], "at_75_°C_where_the_cycles_give_no_growth": {"left_on_each_nm2": {"O*": 12, "CH3C(O)2CHC(C)O*": 1.4, "CH2C(O)CHC(C)O*": 1.2, "CC(O)CHC(O)O*": 0.77}, "most_limiting_step": "The face is still slowly filling with O, of which the doses remove less than they bring."}}, "RPBE": {"outcomes": {"50 to 100 °C": "no growth of Rh, with solid RhO2 favoured", "125 to 350 °C": "no growth of Rh", "375 to 650 °C": "etching"}, "°C": [100, 150, 200, 250, 300, 350, 400], "Rh in a cycle": [0.017, 0.016, 0.014, 0.013, 0.012, -0.052, -2.2], "Rh from the precursor alone, with no sink for its carbon": [0, 0, 0, 0, 0, 0, 0], "Rh from the precursor alone, if its residues can form solids, and its carbon graphite, with no barrier": [0, 0, 0, 0, 0, 0, 0], "C left in broken ligands by its first dose": [0.1, 0.082, 0.064, 0.041, 0.039, 0.039, 0.039], "at_350_°C_where_the_cycles_give_no_growth": {"left_on_each_nm2": {"O*": 7.8}}}, "rev-vdW-DF2, if every adsorbate crowds every other": {"50 to 125 °C": "no growth of Rh, with solid C favoured", "150 to 350 °C": "no growth of Rh, with solid RhO2 favoured", "375 to 450 °C": "no growth of Rh", "475 to 650 °C": "self-limited growth"}}, "one_simulated_cycle": {"about": "Cycle 3 of rev-vdW-DF2's simulation at 250 °C, on each nm². Only the largest amounts are given.", "doses": [{"dose": "Rh(C2H4)2(acac)", "gases_given_off_less_taken_up": {"H2O(g)": 8.3, "CO2(g)": 1.8, "H2(g)": 1.6, "Rh(C2H4)2(acac)(g)": -1.6, "CO(g)": 1.3, "C2H4(g)": 0.25}, "left_after_its_purge": {"C*": 4.8, "CHC*": 2.9}}, {"dose": "O2", "gases_given_off_less_taken_up": {"O2(g)": -16, "CO2(g)": 11, "H2O(g)": 1.4}, "left_after_its_purge": {"O*": 10}}]}, "simulated_window_up_to_400_°C": {"rev-vdW-DF2": "75 to 400 °C", "r²SCAN+rVV10": "100 to 400 °C", "optB88-vdW": "100 to 400 °C", "RPBE": "none", "agreement": "The functionals disagree on whether there is one.", "rev-vdW-DF2, if every adsorbate crowds every other": "none", "what the precursor's own deposition leaves of each window if its carbon can also become graphite with no barrier": {"rev-vdW-DF2": "75 to 150 °C", "r²SCAN+rVV10": "100 to 200 °C", "optB88-vdW": "100 to 150 °C"}, "caveat": "Within rev-vdW-DF2's window, a long dose of the precursor by itself favours solid C. It might go on decomposing on that solid, which the model can't show, so a real window may end far lower.", "solids_within_a_cycle": "At 250 °C rev-vdW-DF2 favours solid C after Rh(C2H4)2(acac), by 0.66 eV an atom; and RhO2 after O2, by 0.48 eV an atom. The model keeps such atoms on top, for another dose to remove, so a real film may be less pure, or that solid.", "self-limited growth, without the window's other conditions": {"rev-vdW-DF2": "75 to 400 °C", "r²SCAN+rVV10": "75 to 400 °C", "optB88-vdW": "100 to 400 °C", "RPBE": "none"}}}